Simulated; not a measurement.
{"formula": "V2Ru3Pd3", "space_group": "Pmmm", "property": "Mössbauer parameters", "of": {"nucleus": "99Ru"}, "method": {"name": "r²SCAN", "program": "dft", "known_error": "In our tests its isomer shifts missed 11 measured ones by 0.06 mm/s on average, of a range of 1.9."}, "notes": ["The parameters are for atoms at rest. Velocities are for the γ ray of 89.4 keV. The coupling is eQVzz, for the excited level's tabulated quadrupole moment Q of +231 mb (Stone, IAEA, INDC(NDS)-0833, 2021). A site's number counts its element's sites in the structure's order.", "The isomer shift is against Ru metal, from the density at the nucleus by a straight line that is fitted to the measured shifts of 11 sites. Four of those are complex ions, which we calculated in salts of our own choice. We haven't compared this nucleus's calculated couplings with measured ones.", "Where the asymmetry is near 1, the signs and Vzz's axis say little."], "values": {"sites": {"Ru1": {"isomer_shift_mm_per_s": 0.0, "quadrupole_coupling_mm_per_s": -0.19, "Vzz_1e21_V_per_m2": -2.52, "asymmetry": 0.18, "Vzz_axis": "along b"}, "Ru2": {"isomer_shift_mm_per_s": -0.16, "quadrupole_coupling_mm_per_s": -0.34, "Vzz_1e21_V_per_m2": -4.33, "asymmetry": 0.21, "Vzz_axis": "along b"}, "Ru3": {"isomer_shift_mm_per_s": -0.02, "quadrupole_coupling_mm_per_s": -0.05, "Vzz_1e21_V_per_m2": -0.68, "asymmetry": 0.88, "Vzz_axis": "along a"}}, "mean_isomer_shift_mm_per_s": -0.06}, "structure": {"cell": {"a": 3.798, "b": 3.904, "c": 7.428}, "sites": [["V", "2q", 0, 0, 0.2416], ["Ru", "1b", 0.5, 0, 0], ["Ru", "1d", 0.5, 0, 0.5], ["Ru", "1e", 0, 0.5, 0], ["Pd", "1g", 0, 0.5, 0.5], ["Pd", "2t", 0.5, 0.5, 0.2496]], "relaxed_in": "r²SCAN", "starting_structure": "a guess, made by putting other elements into a known structure and scaling its cell"}, "ground_state": {"method": "r²SCAN", "program": "dft", "energy_above_hull_meV_per_atom": 113, "magnetic_order": "none"}, "notes_on_the_results": {"notes": ["At Ru3, a coarser mesh of k-points changes the quadrupole coupling by 0.01 mm/s.", "By Löwdin's projections, Ru1's d orbitals hold 7.30 electrons, and dxy + dx²−y² − (dxz + dyz)/2 − dz² is +0.03, with z along the axis of Vzz; Ru2's d orbitals hold 7.38 electrons, and dxy + dx²−y² − (dxz + dyz)/2 − dz² is +0.02, with z along the axis of Vzz; Ru3's d orbitals hold 7.29 electrons, and dxy + dx²−y² − (dxz + dyz)/2 − dz² is +0.04, with z along the axis of Vzz. These counts move charge from anions to cations, so they compare only between sites with like neighbours, and to about 0.03 electron. A positive imbalance makes Vzz more positive, but uneven p orbitals, which aren't counted, often outweigh it."]}, "run_times": {"this_property": ["r²SCAN single point with electric field gradients, 2 runs (8 atoms): 20 s (1,764 k-points) and 30 s (3,600 k-points) on 16 vCPUs (AMD EPYC).", "r²SCAN single point (8 atoms, 800 k-points): 37 s on 4 vCPUs (AMD EPYC).", "Together these used 16 vCPU-minutes."]}}